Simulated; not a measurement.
{"formula": "NiNb3Se6", "space_group": "P6_322", "property": "magnetocrystalline anisotropy and orbital moments", "method": {"name": "r²SCAN with spin–orbit coupling, in the projected form, by second variation, summed by tetrahedra, without the spins' canting", "program": "dft", "known_error": "On 20 ferromagnetic metals in our tests, given their measured structures and orders, it had the measured easy direction for 16 and the anisotropy constant within a factor of two for 10, but another order can reverse its sign. r²SCAN has no unique form for spins that can tilt. On 60 random magnets with small cells, in the DFT code but with smearing, older PAW data and coarser k-meshes, the spin–orbit part in its multicollinear form, which we trust less, differed from the projected form's by a median of 21%, and had the other sign for 6."}, "notes": ["The anisotropy is for 0 K, and includes the dipolar energy. We haven't tested the orbital moments against measurements.", "An element's sites are numbered as they come in the structure.", "The remaining notes are on the crystal's structure and ground state.", "Without a U, r²SCAN can turn an insulating sulfide or selenide with moments into a metal, as r²SCAN did GaV₄S₈ in our tests, though most such metals had no gap in HSE06 either.", "r²SCAN can give a metal moments that are too large, or that the real one lacks, and can choose the wrong order."], "structure": {"cell": {"a": 6.048, "c": 12.575}, "sites": [["Ni", "2c", "1/3", "2/3", 0.25], ["Nb", "2a", 0, 0, 0], ["Nb", "4f", "1/3", "2/3", 0.5007], ["Se", "12i", 0.0023, 0.3332, 0.8682]], "relaxed_in": "r²SCAN", "starting_structure": "a calculated one from the Materials Project"}, "values": {"anisotropy_constant_MJ_per_m3": -0.037, "anisotropy_energy_meV_per_magnetic_atom": -0.046, "easy_plane_at_right_angles_to": "c", "direction_is_clear_of_the_k_point_error": false, "orbital_moments_μB": {"spins along c": {"Ni": 0.069, "Nb2": 0.002}, "spins along a": {"Ni": 0.061, "Nb2": -0.001}}}, "ground_state": {"method": "r²SCAN", "program": "dft", "energy_above_hull_meV_per_atom": 6, "magnetic_order": "antiferromagnetic"}, "notes_on_the_results": {"notes": ["In the calculated order, spins are parallel out to 6.05 Å, and opposed in all of the Ni–Ni pairs at 7.19 Å and in all at 9.40 Å. The real crystal's pattern can be another.", "Spin–orbit coupling is added to the collinear state by second variation. In r²SCAN the spin moments within atomic spheres are Ni ±1.17 μB.", "The spins come out lying in the plane at right angles to c. Along c they cost 0.046 meV per magnetic atom more, so K = −0.037 MJ/m³, to within about 0.084 from the k-points and how they are summed. K is too near its error, so which direction is easier isn't settled.", "In meV per magnetic atom, the energy along a less that along c is made of −0.043 from spin–orbit coupling in second variation with smearing, +0.001 from removing the smearing and −0.004 from the dipolar fields between the atoms (without a sample's shape). Half the change in each element's spin–orbit energy is Ni −0.048, Nb −0.025, Se +0.039. That splits what two elements cause together equally between them, and would add up to the first part if second order were exact.", "Orbital moments are means over a site's atoms, projected on orthogonalised (Löwdin) atomic orbitals, in second variation, and positive where parallel to the atom's spin.", "The dipolar part is summed over the spin density of the run without spin–orbit coupling. It leaves out each atom's field on itself, taking an atom to be all the points that lie nearest to it.", "In its projected form, r²SCAN sees the spin density only along the direction that is being tested, so a tilt of the spins away from that direction has no exchange field. Symmetry lets the spins cant when they lie along some of these directions. The projected form leaves out the energy of that canting, which can exceed the whole anisotropy, and reverse its sign.", "The finest k-mesh has 864 points. The directions' energies are summed on it by tetrahedra, which have no smearing but converge more slowly with the k-mesh. The density, the spin and orbital moments and the elements' shares have a Gaussian smearing of 0.1 eV. The PAW data and the cutoff, of 528 eV, are the defaults of the DFT code."]}, "run_times": {"this_property": ["r²SCAN single point (20 atoms, 108 k-points, spin-polarised): 59 s on 8 vCPUs (Intel Xeon).", "NumPy and SciPy, dipolar sum over the spin density: 20 s on 8 vCPUs (Intel Xeon).", "r²SCAN single point with force-theorem magnetic anisotropy, continued from the converged state (20 atoms, 108 k-points, 864-point k-mesh for the non-self-consistent bands, spin-polarised): 6.8 min on 8 vCPUs (Intel Xeon).", "Together these used 65 vCPU-minutes."]}}